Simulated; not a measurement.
{"formula": "LiBa3IrO6", "space_group": "C2/c", "property": "lattice thermal conductivity", "of": {"temperature_K": 600}, "method": {"name": "the phonons' Boltzmann equation with three-phonon, four-phonon and isotope scattering but none by spins, and wave-like tunnelling between branches, on forces from r²SCAN", "program": "The DFT code, phono3py 4.13 and FourPhonon 1.3, with our own scripts for the force constants", "known_error": "Our test against measurement left out runs that failed such a check."}, "notes": ["The crystal is taken as perfectly ordered, and any mixing of its elements on one kind of site, as in a solid solution, would usually lower the conductivity, and greatly if their masses differ widely.", "The forces are those of the antiferromagnetic state that was calculated, at 0 K. Heat that the spins carry is left out, and so is their scattering of phonons. That scattering would lower the lattice's part, above all where the spins are disordered. In our test at 300 K, MnF₂, MnO and MnTe, and NiO and Fe₂O₃ with a U, came out at 0.7 to 1.4 times their measured conductivities, but Cr₂O₃ at 3.4 times.", "An element's sites are numbered in the order in which the structure lists them.", "Wavevectors q are in the reciprocal axes of the conventional cell.", "The values leave out spin–orbit coupling.", "The remaining notes are on the crystal's structure and ground state.", "The magnetic orders were compared without spin–orbit coupling, which is strong on Ir, and can change which is lowest.", "r²SCAN can choose the wrong magnetic order, or give one to a crystal that really has none."], "caution": "Some of these results are doubtful; see the notes after them.", "values": {"conductivity_W_per_m_K": null}, "structure": {"cell": {"a": 9.511, "b": 10.145, "c": 7.099, "beta": 93.5}, "sites": [["Li", "4e", 0, 0.7359, 0.25], ["Ba", "4e", 0, 0.3941, 0.25], ["Ba", "8f", 0.1834, 0.0721, 0.3971], ["Ir", "4c", 0.25, 0.25, 0], ["O", "8f", 0.0788, 0.1591, 0.0552], ["O", "8f", 0.1312, 0.4051, 0.9096], ["O", "8f", 0.2205, 0.1845, 0.7305]], "relaxed_in": "r²SCAN", "starting_structure": "a calculated one from the Open Quantum Materials Database"}, "ground_state": {"method": "r²SCAN", "program": "dft", "energy_above_hull_meV_per_atom": 0, "magnetic_order": "antiferromagnetic", "kind_of_order_is_decided_in_this_method": false}, "notes_on_the_results": {"notes": ["The conductivity isn't settled, since the fitted force constants miss the cubic forces by 27.0%, where the limit is 25%. That is a failure of the fit, which in a magnet or a metal can come of the electrons changing their state as the atoms move.", "The solution itself came to 1.60 W/(m K), as a mean over directions. That and the figures below may be far off, and count as no values. The force constants were fitted to the forces in 34 randomly displaced supercells, with Born charges found by perturbation theory with PBEsol+U, on the crystal as relaxed in that, with a U of 2.5 eV on Ir.", "By direction, the solution came to 1.45 W/(m K) along a, 1.59 along b and 1.79 along c, and its principal values are 1.40, 1.59 and 1.82. The lowest lies 17° from the normal to b and c.", "The heat capacity is 2.55 MJ/(m³ K). In displacements as large as classical thermal motion's, the cubic forces are 26% of the harmonic ones. The strongest bonds set that figure, which says little of a loosely held atom. Over all the modes, most of which carry little heat, the phonons' widths are on average 7.4% of their frequencies. Four-phonon collisions make 5% of the scattering of those that carry the heat.", "Half of the heat is carried by phonons below 50 cm⁻¹, and nine tenths below 137, in a spectrum that reaches 657. Half is carried by free paths of over 11 nm, in modes that hold 0.65% of the heat capacity. Half is carried by phonons that are faster than 2.4 km/s, and half by those that live longer than 4.0 ps. These medians follow whichever modes still carry the heat, so more scattering can raise them.", "By frequency, in steps of 50 cm⁻¹ from zero, the shares of the heat are 49, 33, 8, 2, 1, 0 and 1%, with 5% above 350. By branch, counted from the lowest at each wavevector, the first 6 carry 17, 27, 29, 3, 1 and 1%, and the other 60 together 21%.", "These are the 8 modes with the largest shares of the heat on this mesh of 250 wavevectors, each with its number of equivalent wavevectors, its frequency, speed and lifetime, and their joint share: branch 3 at q = (0, 1/5, 0), ×2, 32 cm⁻¹, 4.8 km/s, 20 ps, 5.7%; branch 2 at q = (1/5, 0, 0), ×2, 18 cm⁻¹, 3.3 km/s, 27 ps, 4.1%; branch 3 at q = (0, 0, 1/5), ×2, 42 cm⁻¹, 4.5 km/s, 9.2 ps, 3.7%; branch 3 at q = (0, 1/5, 1/5), ×4, 52 cm⁻¹, 4.5 km/s, 5.8 ps, 3.5%; branch 3 at q = (1/5, 1/5, −1/5), ×4, 64 cm⁻¹, 4.5 km/s, 4.9 ps, 2.5%; branch 3 at q = (1/5, 1/5, 0), ×4, 42 cm⁻¹, 4.2 km/s, 5.9 ps, 2.4%; branch 2 at q = (0, 1/5, 0), ×2, 18 cm⁻¹, 2.7 km/s, 23 ps, 2.1%; branch 3 at q = (1/5, 0, −1/5), ×2, 56 cm⁻¹, 4.6 km/s, 6.4 ps, 2.1%. The modes nearest Γ also stand for the longer waves that the mesh misses, so their shares, and those of the lowest frequencies, depend on the mesh.", "It would be 4% higher without four-phonon scattering, the same with one isotope of each element, and the same by relaxation times, which treat every collision as resisting the flow. Tunnelling between modes gives 29% of it, or 0.46 W/(m K), which is left out of the shares of the heat above. Our own correction for the longest sound waves, which phono3py's mesh samples poorly, gives 12% of the conductivity. In grains of 100 nm, whose walls scatter every phonon, it is 1.41 W/(m K), or 88% as much. That includes 0.46 W/(m K) of tunnelling, which was calculated again with the walls' scattering added to the modes' widths. Of the heat in those grains, tunnelling aside, half is carried below 52 cm⁻¹ and nine tenths below 157, and the lowest three branches carry 69%. With tunnelling, the conductivity within such a grain is 1.31 W/(m K) along a, 1.36 along b and 1.56 along c. Tunnelling isn't calculated again for the mean values without four-phonon scattering and with one isotope of each element, but is held at 0.46 W/(m K).", "By the fitted force constants, the lowest optical mode at Γ is 80 cm⁻¹, with 86% of its kinetic energy on Ba (84% on Ba2) and 11% on Ir; and the lowest mode of the waves that double the cell, at the zone-boundary point q = (1, 0, 0), is 51 cm⁻¹, with 63% of its kinetic energy on Ba (60% on Ba2), 26% on Ir and 10% on O. A mode can be low because its atoms are heavy, so these shares needn't show which atom is held most loosely.", "At 600 K its phonons are strongly damped. Heat then also shifts their frequencies, which is left out, and can change the value by a third or more.", "A separate calculation of its harmonic spectrum, by frozen waves, found no imaginary mode at its own wavevectors.", "The remaining notes are on the crystal's structure and ground state.", "The crystal's relaxation began in space group R-3c with 22 atoms in the primitive cell, and didn't keep that symmetry.", "Against the structure on which the magnetic orders were first compared, the lowest one's relaxation strains the crystal by up to 1.7% and shifts atoms by up to 0.14 Å.", "Without a U, the gap in r²SCAN of a compound with moments on an open d shell can be several times too narrow.", "By the formula's charges, its Ir has four 5d electrons, and in an octahedron spin–orbit coupling usually leaves such an ion with no moment (J = 0). So the real crystal may well have no moments on Ir, and no order of them. In our tests K₂OsBr₆ and Ba₂YIrO₆ kept their moments even with the coupling, though both are really non-magnetic (Warzanowski et al., doi:10.1103/PhysRevB.108.125120, 2023; and Hammerath et al., arXiv:1707.06027, 2017)."]}, "run_times": {"this_property": ["Drawing of randomly displaced supercells: 4 s on 4 vCPUs (AMD EPYC).", "r²SCAN single point, 40 runs (spin-polarised): from 2.6 min (132 atoms, 16 k-points) to 26 min (220 atoms, 12 k-points) on 16 vCPUs, summing to 7.8 h.", "PBEsol+U single point, 4 runs (44 atoms, spin-polarised): from 13 s (16 k-points) to 46 s (60 k-points) on 16 vCPUs (Intel Xeon), summing to 1.9 min.", "PBEsol+U search for the lowest filling of the orbitals (44 atoms, 4 k-points, spin-polarised, light settings): 12 min on 4 vCPUs (Intel Xeon).", "PBEsol+U relaxation (44 atoms, 36 k-points, spin-polarised, 7 steps): 49 s on 16 vCPUs (Intel Xeon).", "PBEsol+U single point with band energies, 3 runs (44 atoms, 60 k-points, spin-polarised): from 42 s (bands at 20 k-points) to 1.9 min (bands at 101 k-points) on 16 vCPUs (Intel Xeon), summing to 3.6 min.", "PBEsol+U DFPT permittivity and Born charges with their ground state (44 atoms, 60 k-points, further k-points of its own for the field's response, spin-polarised): 8.3 min on 16 vCPUs (Intel Xeon).", "phono3py and FourPhonon, phonon Boltzmann transport with three-phonon scattering and randomly sampled four-phonon processes, after a fit of force constants to given forces (22 atoms, 250 three-phonon q-points): 4.9 min on 16 vCPUs (AMD EPYC).", "Together these used 131 vCPU-hours."]}}